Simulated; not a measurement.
{"what": "The passage of one W atom through monolayer 1T-PtSe₂ with one Se vacancy in the upper face.", "series": ["Metals through monolayer 1T-PtSe₂ with one Se vacancy in the upper face (the metal changes)", "W through openings in monolayer 1T-PtSe₂ (the opening changes)", "W through sheets with one chalcogen vacancy in the upper face (the sheet changes)"], "method": "Plane-wave PAW DFT in our DFT code, with a smooth cutoff about 570 eV, Gaussian smearing of 0.01 eV, a dipole correction and a search for lower electronic states at each minimum and top. Structures, and every value that names no other method, are from r²SCAN+rVV10 on Γ alone, at its own lattice constant. The values of HSE06+rVV10, rev-vdW-DF2, RPBE are single points at those structures, and not their own minima or saddles. HSE06's rVV10 has our DFT code's own fitted damping. RPBE has no dispersion. Each value under energies includes the change that r²SCAN+rVV10 gave on a Γ-centred 3×3 k-mesh. The periodic cell is neutral, with one guest, and the sheet free-standing, with no substrate, metal film or field. Energies are static, with no zero-point or thermal terms, and with collinear spin and no spin–orbit coupling.", "search": "The learned potential PET-MAD-S 1.6 proposed the structures: it dropped the atom on up to ten spots of each face (or of one, where they're alike) and put it at 16 random places in the sheet, all within 2.7 Å of the defect's middle, and relaxed 11 ways through, of which 3 had their minima relaxed in DFT. The minima and tops given here were then relaxed in r²SCAN+rVV10, with every atom free and the cell fixed, the tops by a climbing elastic band. The atom was also dropped into the widest channel, and straight over the potential's best landing, in r²SCAN+rVV10 itself. The path is the lowest over all those hops, which may be joined through copies by symmetry. Hops that looked far lower than the highest weren't climbed. No path was tried on which the atom stays behind in place of one of the sheet's, so a lower route may exist.", "lab_check": "The barriers are unchecked, as we found no measured one for a metal's passage through a known opening. Against related measurements, mostly on supported sheets or bulk crystals, r²SCAN+rVV10 missed two of our marks. Taking a top under the free atom's energy plus 0.3 eV as passable, it gave 4 of 5 reported outcomes (3 of them inferred with DFT's help), but not the only one that was blocked, Au at bilayer silica. For K on graphene it gave a binding 46% (0.46 eV) stronger, and a height just over 7% lower, than those on graphite, against marks of 25% and 7%. It met our marks on 6 bond lengths in graphene's holes (1.2% off on average; 4 are EXAFS fits of N-doped carbon powders) and on adatoms' sites and magnetism (5 of 6 right, but not Co's site).", "known_errors": "The search can miss a lower path or minimum. A second one, with other random starts and twice the effort, moved 5 of 58 random cases' barriers by over 0.1 eV: one down by 0.4 eV (53%), and four up by 8 to 14%. Another learned potential led DFT to a barrier over 0.1 eV lower in 2 of 27 (by 4 to 5%), and to such a deeper minimum in 1 of 28 (by 7% of its binding). Cells about twice as large moved 10 barriers by 0.05 eV on average (1.5% of their mean, but 45% of the smallest), and their binding energies by up to 7%, though the cases that depend most on the k-mesh weren't among them. In 4 cases VASP, on the same structures, differed by up to 0.02 eV in the barrier (at most 8%) and up to 0.13 eV in the binding energy (29% of that one).", "definitions": "A minimum counts if the guest has pulled none of the sheet's atoms from its place and lies within 3.5 Å of the defect's axis, or else only where no other was found. A landing is the lowest such one that an atom dropped from that side relaxed into, which can lie within the sheet, or at which the proposed paths stopped at over 1.8 Å from the middle on that side, if the way from there has the same top. A barrier is the path's top over that landing, so it leaves out the energy to get away again afterwards. The binding energy is the free atom's and the empty sheet's, less that of the deepest minimum that counts, which needn't lie on the path. A height is over the sheet's middle plane, as that lies about the atom. The solid metal is bcc W.", "doubts": ["Some of these results are doubtful; see the notes after them."], "empty_sheet": {"cell": "Pt16Se31", "unstrained_lattice_constant_A": 3.684, "faces_are_alike": false, "widest_straight_channel_radius_to_the_nuclei_A": 2.09, "cell_moment_muB": {"r²SCAN+rVV10": 0.0, "HSE06+rVV10": 0.0, "rev-vdW-DF2": 0.0, "RPBE": 0.0}, "highest_filled_and_lowest_empty_level_from_the_upper_vacuum_eV": {"r²SCAN+rVV10": [-5.75, -4.65], "HSE06+rVV10": [-5.93, -4.52]}, "about": "This is the lowest form that was found from starts near the plain cut. One whose atoms have hopped to other sites could be lower.", "largest_move_as_the_opening_relaxed_A": 0.09}, "free_atom_moment_muB": {"r²SCAN+rVV10": 6.0, "HSE06+rVV10": 6.0, "rev-vdW-DF2": 6.0, "RPBE": 6.0}, "outcome": "A trap lies on the path, out of which the atom has to climb about 3.0 eV in r²SCAN+rVV10, more than the barrier from above. On the way from below the atom meets a trap, out of which it has to climb about 1.7 eV in r²SCAN+rVV10, more than the barrier from that side. In r²SCAN+rVV10 the cell's moment is 2 μB at the upper landing and 4 at the top, so the barrier assumes that the spin changes freely on the way.", "energies": {"barrier_from_above_eV": {"r²SCAN+rVV10": 3.0, "HSE06+rVV10": 3.24, "rev-vdW-DF2": 2.43, "RPBE": 2.15}, "barrier_from_below_eV": {"r²SCAN+rVV10": 0.02, "HSE06+rVV10": 0.05, "rev-vdW-DF2": 0.0, "RPBE": 0.0}, "binding_energy_eV": {"r²SCAN+rVV10": 5.86, "HSE06+rVV10": 5.69, "rev-vdW-DF2": 6.23, "RPBE": 4.98}, "top_over_the_free_atom_eV": {"r²SCAN+rVV10": -2.55, "HSE06+rVV10": -2.35, "rev-vdW-DF2": -3.2, "RPBE": -2.26}, "top_over_the_deepest_minimum_eV": {"r²SCAN+rVV10": 3.31, "HSE06+rVV10": 3.34, "rev-vdW-DF2": 3.03, "RPBE": 2.72}, "deepest_minimum_over_the_solid_metal_eV": {"r²SCAN+rVV10": 2.5}, "top_over_the_solid_metal_eV": {"r²SCAN+rVV10": 5.8}}, "agreement": {"barrier_from_above": "The 4 functionals span 1.09 eV (36% of r²SCAN+rVV10's value), and agree on the sign.", "binding_energy": "The 4 functionals span 1.25 eV (21% of r²SCAN+rVV10's value), and agree on the sign.", "top_over_the_free_atom": "The 4 functionals span 0.94 eV (37% of r²SCAN+rVV10's value), and agree on the sign."}, "landing_from_above": {"height_A": 1.14, "nearest_neighbours_A": {"Pt": [2.46, 2.46, 2.46]}, "guest_hirshfeld_moment_muB": 1.87, "guest_bader_charge_e": 1.07, "largest_move_of_a_sheet_atom_A": 0.17, "cell_moment_muB": {"r²SCAN+rVV10": 2.0, "HSE06+rVV10": 2.0, "rev-vdW-DF2": 2.0, "RPBE": 2.0}, "highest_filled_and_lowest_empty_level_from_the_upper_vacuum_eV": {"r²SCAN+rVV10": [-5.17, -4.64], "HSE06+rVV10": [-5.79, -4.3]}}, "landing_from_below": {"height_A": -1.97, "nearest_neighbours_A": {"Se": [2.34, 2.35, 2.35], "Pt": [2.85, 2.85, 2.87]}, "guest_hirshfeld_moment_muB": 2.0, "guest_bader_charge_e": 1.01, "largest_move_of_a_sheet_atom_A": 0.43, "cell_moment_muB": {"r²SCAN+rVV10": 4.0, "HSE06+rVV10": 4.0, "rev-vdW-DF2": 4.0, "RPBE": 4.0}, "highest_filled_and_lowest_empty_level_from_the_upper_vacuum_eV": {"r²SCAN+rVV10": [-5.06, -4.78], "HSE06+rVV10": [-5.41, -4.62]}}, "deepest_minimum": {"height_A": 0.08, "nearest_neighbours_A": {"Pt": [2.34, 2.5, 2.5], "Se": [2.52, 2.52]}, "guest_hirshfeld_moment_muB": 0.0, "guest_bader_charge_e": 1.43, "sheet_bonds_opened": ["Pt–Se from 2.47 to 3.58 Å", "Pt–Se from 2.47 to 3.58 Å"], "largest_move_of_a_sheet_atom_A": 1.34, "cell_moment_muB": {"r²SCAN+rVV10": 0.0, "HSE06+rVV10": 0.0, "rev-vdW-DF2": 0.0, "RPBE": 0.0}, "highest_filled_and_lowest_empty_level_from_the_upper_vacuum_eV": {"r²SCAN+rVV10": [-5.46, -4.79], "HSE06+rVV10": [-5.78, -4.7]}}, "top_of_the_path": {"height_A": -1.92, "nearest_neighbours_A": {"Se": [2.34, 2.35, 2.35], "Pt": [2.81, 2.84, 2.86]}, "guest_hirshfeld_moment_muB": 1.96, "guest_bader_charge_e": 1.03, "largest_move_of_a_sheet_atom_A": 0.56, "cell_moment_muB": {"r²SCAN+rVV10": 4.0, "HSE06+rVV10": 4.0, "rev-vdW-DF2": 4.0, "RPBE": 4.0}, "highest_filled_and_lowest_empty_level_from_the_upper_vacuum_eV": {"r²SCAN+rVV10": [-5.06, -4.79], "HSE06+rVV10": [-5.4, -4.62]}, "energy_of_bending_the_sheet_alone_eV": 2.3}, "lower_minimum_with_an_atom_of_the_sheet_out_of_its_place": {"under_the_deepest_that_counts_eV": 1.44, "height_A": -0.21, "from_the_axis_A": 2.18, "nearest_neighbours_A": {"Pt": [2.46], "Se": [2.47, 2.5, 2.59, 2.64, 2.68]}, "sheet_bonds_opened": ["Pt–Se from 2.47 to 3.39 Å", "Pt–Se from 2.50 to 3.66 Å", "Pt–Se from 2.52 to 5.03 Å", "Pt–Se from 2.47 to 3.48 Å", "Pt–Se from 2.50 to 3.54 Å"], "sheet_bonds_made": ["Pt–Pt from 3.62 to 2.57 Å", "Pt–Pt from 3.62 to 2.57 Å"]}, "path": {"about": "From above to below, in r²SCAN+rVV10, without the finer mesh. Energies count from the landing from above, and the images' include the smearing's entropy.", "steps": [{"minimum_eV": 0.0, "height_A": 1.14, "nearest_neighbours_A": {"Pt": [2.46, 2.46, 2.46]}}, {"hop": "climbed", "top_eV": 1.21, "images_height_A": [1.14, 1.0, 0.68, 0.32, 0.18], "images_eV": [0.0, 0.41, 1.21, 0.79, 0.23], "images_cell_moment_muB": [2.0, 2.0, 2.0, 2.0, 2.0]}, {"minimum_eV": 0.23, "height_A": 0.18, "nearest_neighbours_A": {"Pt": [2.41, 2.86, 3.06], "Se": [2.51, 2.59, 2.61, 2.88]}}, {"hop": "climbed", "top_eV": 1.03, "images_height_A": [0.18, 0.17, 0.31, 0.28, 0.21, 0.11], "images_eV": [0.23, 0.72, 1.03, 0.76, 0.76, 0.18], "images_cell_moment_muB": [2.0, 2.0, 2.0, 0.0, 0.0, 0.0]}, {"minimum_eV": 0.18, "height_A": 0.11, "nearest_neighbours_A": {"Se": [2.41, 2.52, 2.58], "Pt": [2.56, 2.57, 2.74]}}, {"hop": "climbed", "top_eV": 0.62, "images_height_A": [0.11, 0.07, 0.04, 0.11, -0.22, -0.57], "images_eV": [0.18, 0.62, -0.17, -0.09, -0.24, -0.46], "images_cell_moment_muB": [0.0, 0.0, 0.0, 0.0, 2.0, 2.0], "its_dips_relaxed": [{"minimum_eV": -0.26, "height_A": 0.08, "nearest_neighbours_A": {"Pt": [2.34, 2.5, 2.5], "Se": [2.52, 2.52]}}]}, {"minimum_eV": -0.46, "height_A": -0.57, "nearest_neighbours_A": {"Pt": [2.37], "Se": [2.4, 2.4, 2.4]}}, {"hop": "climbed", "top_eV": 0.02, "images_height_A": [-0.57, -0.35, -0.15, 0.11, 0.08], "images_eV": [-0.46, -0.24, -0.18, 0.02, -0.26], "images_cell_moment_muB": [2.0, 2.0, 0.0, 0.0, 0.0]}, {"minimum_eV": -0.26, "height_A": 0.08, "nearest_neighbours_A": {"Pt": [2.34, 2.5, 2.5], "Se": [2.52, 2.52]}}, {"hop": "climbed", "top_eV": 2.57, "images_height_A": [0.08, -0.02, -0.25, -1.92, -1.97], "images_eV": [-0.26, 0.38, 0.38, 2.57, 2.56], "images_cell_moment_muB": [0.0, 0.0, 0.0, 4.0, 4.0]}, {"minimum_eV": 2.56, "height_A": -1.97, "nearest_neighbours_A": {"Se": [2.34, 2.35, 2.35], "Pt": [2.85, 2.85, 2.87]}}], "crosses_this_far_from_the_axis_A": 0.4}, "structures": {"about": "Cartesian positions in Å, from r²SCAN+rVV10, of the guest and of 24 of the sheet's atoms about its way.", "cell": [[14.737, 0.0, 0.0], [-7.368, 12.763, 0.0], [0.0, 0.0, 17.0]], "empty": ["Pt -1.81 1.04 -0.08", "Se -1.84 -1.06 -1.37", "Se -1.80 3.12 1.31", "Se -3.71 2.14 -1.32", "Pt 1.83 -5.30 0.03", "Pt 0.00 -2.09 -0.08", "Se 1.81 -3.12 1.31", "Se 0.00 -4.29 -1.31", "Pt 1.81 1.04 -0.08", "Se 3.61 0.00 1.31", "Se 1.84 -1.06 -1.37", "Pt 0.00 4.24 -0.02", "Se 1.80 3.13 1.31", "Se 0.00 2.12 -1.37", "Pt 3.67 -2.12 -0.02", "Se 3.67 -4.26 -1.32", "Pt 5.50 1.06 0.03", "Se 5.52 -1.05 -1.32", "Pt 3.67 4.24 0.03", "Se 3.71 2.14 -1.32", "Se -3.61 0.00 1.31", "Pt -1.83 -5.30 0.03", "Pt -3.67 -2.12 -0.02", "Se -1.81 -3.12 1.31"], "landing_from_above": ["W 0.00 0.00 1.10", "Pt -1.87 1.08 -0.08", "Se -1.86 -1.07 -1.37", "Se -1.82 3.16 1.32", "Se -3.83 2.21 -1.41", "Pt 1.84 -5.33 0.03", "Pt 0.00 -2.16 -0.06", "Se 1.83 -3.16 1.32", "Se 0.00 -4.43 -1.41", "Pt 1.87 1.08 -0.08", "Se 3.64 0.00 1.32", "Se 1.86 -1.07 -1.37", "Pt 0.00 4.26 0.00", "Se 1.82 3.16 1.32", "Se 0.00 2.15 -1.37", "Pt 3.69 -2.13 0.00", "Se 3.68 -4.26 -1.31", "Pt 5.53 1.07 0.02", "Se 5.53 -1.06 -1.31", "Pt 3.69 4.26 0.02", "Se 3.83 2.21 -1.41", "Se -3.64 0.00 1.32", "Pt -1.84 -5.33 0.03", "Pt -3.69 -2.13 0.00", "Se -1.83 -3.16 1.32"], "landing_from_below": ["W -0.01 0.00 -2.22", "Pt -1.83 1.09 -0.33", "Se -1.99 -1.15 -1.76", "Se -1.83 3.03 1.25", "Se -3.90 2.25 -1.42", "Pt 1.83 -5.32 0.05", "Pt 0.02 -2.13 -0.33", "Se 1.71 -3.10 1.25", "Se 0.00 -4.50 -1.42", "Pt 1.85 1.07 -0.33", "Se 3.52 0.05 1.26", "Se 1.99 -1.14 -1.75", "Pt -0.01 4.29 0.15", "Se 1.80 3.02 1.26", "Se 0.01 2.30 -1.75", "Pt 3.71 -2.15 0.15", "Se 3.70 -4.24 -1.22", "Pt 5.51 1.06 0.07", "Se 5.52 -1.09 -1.21", "Pt 3.67 4.24 0.07", "Se 3.82 2.21 -1.36", "Se -3.52 0.08 1.24", "Pt -1.83 -5.31 0.06", "Pt -3.69 -2.13 0.14", "Se -1.69 -3.08 1.24"], "deepest_minimum": ["W 0.48 0.28 0.14", "Pt -1.85 1.11 -0.19", "Se -1.84 -1.06 -1.46", "Se -1.87 3.17 1.20", "Se -3.91 2.20 -1.50", "Pt 1.81 -5.35 -0.08", "Pt 0.04 -2.16 -0.19", "Se 1.81 -3.21 1.20", "Se -0.05 -4.48 -1.50", "Pt 2.33 1.35 1.12", "Se 3.94 -0.37 1.60", "Se 1.86 -1.07 -1.49", "Pt -0.03 4.28 -0.08", "Se 1.65 3.60 1.60", "Se 0.01 2.14 -1.49", "Pt 3.70 -2.17 -0.08", "Se 3.63 -4.27 -1.47", "Pt 5.54 1.00 0.19", "Se 5.55 -1.02 -1.30", "Pt 3.64 4.30 0.19", "Se 3.61 2.09 -0.96", "Se -3.60 0.04 1.22", "Pt -1.86 -5.32 0.00", "Pt -3.65 -2.11 -0.05", "Se -1.76 -3.14 1.22"], "top_of_the_path": ["W 0.02 -0.04 -2.18", "Pt -1.82 1.08 -0.33", "Se -1.98 -1.16 -1.70", "Se -1.83 3.02 1.24", "Se -3.88 2.23 -1.42", "Pt 1.83 -5.32 0.04", "Pt 0.01 -2.14 -0.31", "Se 1.71 -3.10 1.24", "Se -0.01 -4.49 -1.42", "Pt 1.88 1.10 -0.33", "Se 3.51 0.04 1.25", "Se 2.11 -1.04 -1.85", "Pt -0.02 4.28 0.15", "Se 1.80 3.02 1.26", "Se 0.08 2.28 -1.81", "Pt 3.68 -2.15 0.11", "Se 3.69 -4.25 -1.24", "Pt 5.51 1.06 0.07", "Se 5.53 -1.08 -1.23", "Pt 3.68 4.24 0.08", "Se 3.84 2.22 -1.36", "Se -3.51 0.08 1.25", "Pt -1.83 -5.30 0.07", "Pt -3.71 -2.14 0.17", "Se -1.70 -3.09 1.26"]}, "notes_on_the_results": {"doubts": ["The finer k-mesh moved r²SCAN+rVV10's barrier from 2.57 to 3.00 eV, so it probably depends on the cell's size too."]}, "run_times": ["relaxation with r²SCAN+rVV10 in our DFT code (3 atoms): 9 s on 8 vCPUs (AMD EPYC).", "starting structures, relaxed by the learned potential PET-MAD-S 1.6 (47 atoms): 26 s on 4 vCPUs (AMD EPYC).", "r²SCAN+rVV10 relaxations in our DFT code, with searches for lower electronic states, 33 runs (47 to 48 atoms): 102 to 886 s each on 16 vCPUs (AMD EPYC, Intel Xeon).", "a search for resting places and paths, by the learned potential PET-MAD-S 1.6 (48 atoms): 922 s on 8 vCPUs (AMD EPYC).", "r²SCAN+rVV10 climbing elastic band in our DFT code, with a search for lower electronic states at its top, 11 runs (48 atoms): 651 to 2,513 s each on 16 vCPUs (AMD EPYC, Intel Xeon).", "single points in our DFT code, with searches for lower electronic states, by r²SCAN+rVV10, rev-vdW-DF2, RPBE, 6 runs (1 to 48 atoms): 76 to 1,241 s each on 16 vCPUs (AMD EPYC, Intel Xeon).", "HSE06+rVV10 single point in our DFT code, started from r²SCAN+rVV10's, with searches for lower electronic states, 6 runs (1 to 48 atoms): 13 to 76 s each on one H200.", "single points in our DFT code, with searches for lower electronic states, by r²SCAN+rVV10 (47 atoms): 143 s on 16 vCPUs (AMD EPYC).", "r²SCAN+rVV10 relaxation of the solid metal in our DFT code (1 atoms): 15 s on 8 vCPUs (AMD EPYC)."]}